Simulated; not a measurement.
{"formula": "Ni2GaGeO6", "space_group": "R3", "property": "magnetic ground state among collinear orders", "method": {"name": "r²SCAN+U (U = 2.4 eV on Ni)", "program": "dft", "known_error": "On oxides and halides with a U in our tests, it told rightly whether a magnet has a net moment or is an antiferromagnet in 158 of 184, missed measured ordered moments by 0.3 μB on average, and gave an order to 10 of 11 that really have none. Its competing phases and elements may have used any of our builds. Put on one zero, their energies agreed within 0.13 meV per atom in nine of ten, but about one magnetic run in fifty ended in another state."}, "notes": ["The moments are spins alone, and a site's is that within a sphere whose radius is about 0.4 of its atom's shortest bond.", "A label such as Ni1 counts that element's sites, in the structure's order."], "caution": "Some of these results are doubtful; see the notes after them.", "values": {"magnetic_order": "ferromagnetic", "kind_of_order_is_decided_in_this_method": true, "net_moment_μB_per_formula_unit": 3.0, "magnetisation_T": 0.37, "site_moments_μB": {"Ni1": 1.13, "Ni2": 1.62, "O1": [0.1, -0.02], "O2": [0.08, 0.0]}, "list_of_orders": [{"order": "parallel spins", "energy_meV_per_magnetic_atom": 0}, {"order": "spins opposed in 1/6 of the Ni1–Ni2 pairs at 3.59 Å and 1/6 at 3.66 Å", "energy_meV_per_magnetic_atom": 18.7}, {"order": "spins opposed in 1/3 of the Ni1–Ni2 pairs at 3.59 Å and 1/3 at 3.66 Å", "energy_meV_per_magnetic_atom": 46}, {"order": "spins opposed in all of the Ni1–Ni2 pairs at 3.59 Å and none at 3.66 Å", "energy_meV_per_magnetic_atom": 56}]}, "structure": {"cell": {"a": 4.948, "c": 13.408}, "sites": [["Ni", "3a", 0, 0, 0], ["Ni", "3a", 0, 0, 0.4912], ["Ga", "3a", 0, 0, 0.2045], ["Ge", "3a", 0, 0, 0.6947], ["O", "9b", 0.0415, 0.3499, 0.7604], ["O", "9b", 0.0331, 0.669, 0.2658]], "relaxed_in": "r²SCAN+U (U = 2.4 eV on Ni)", "starting_structure": "a calculated one from the Alexandria database"}, "ground_state": {"method": "r²SCAN+U", "program": "dft", "energy_above_hull_meV_per_atom": 77}, "notes_on_the_results": {"notes": ["By their coarse meshes of k-points, the list's energies can be several meV off.", "This is the lowest state found from ten collinear starts. The list's distances and energies, per Ni, are from rougher runs with fewer k-points, on the structure to which parallel spins first relaxed. With the two compared states relaxed and with the full k-points, the best other state (spins opposed in 2/3 of the pairs at 3.59 Å and 2/3 at 3.66 Å) lies 5.5 meV per Ni higher. The gap depends on the magnetic order: on the k-points of the final runs in r²SCAN+U, an order with opposed spins at +5.5 meV per Ni has a gap of about 0.8 eV, where the given order has none. The list leaves out further states, from +58 up.", "Parallel spins gain 10.0 meV per Ni by a distortion that changes the crystal's symmetry, to which an opposed order led, and the comparison allows for that.", "A distortion to a lower symmetry strains the crystal by up to 2.4% and shifts atoms by up to 0.06 Å, which is averaged out in the structure that is given. Before that averaging, Ni1 has 6 O at 1.91 to 2.06 Å; Ni2 has 6 O at 1.99 to 2.09 Å.", "The electrons with a U may settle in several states, and this is the lowest that a search found in this cell.", "It is a half-metal, with its gap in the minority spin.", "The crystal comes out as a metal with its U, which suits insulators: a U favours moments, and an order of charges or orbitals that would open a gap can be missed."]}}